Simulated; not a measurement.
{"formula": "KVO(PO4)", "space_group": "P2_12_12_1", "property": "effective masses", "method": {"name": "r²SCAN+U without spin–orbit coupling or phonons, as the bare bands' conductivity masses, averaged over each edge's carriers at 300 K", "program": "The DFT code and BoltzTraP2 26.3.1"}, "notes": ["A carrier's mass is the harmonic mean over directions.", "The distance to the next band is the least at one k-point, among the states within 0.1 eV of the edge.", "A density-of-states mass is that of one band with both spins which would hold as many carriers.", "The moments are held in their order, which a real crystal may have lost at 300 K. Another order, even of nearly the same energy, can halve or double a heavy mass.", "Values are capped at 50 mₑ. A heavier mass is only rough, and the interpolation's noise can make it far too light.", "These masses can depend strongly on the U, and with the same U two codes differed by a quarter in one of our tests. Real carriers in such a crystal may hop as small polarons, which are left out.", "The remaining notes are on the crystal's structure and ground state.", "r²SCAN+U can choose the wrong magnetic order, or give one to a crystal that really has none.", "A U can give moments to a compound with one d electron that really has none, as it does the metal SrVO₃, and VO₂, whose ions really pair."], "caution": "Some of these results are doubtful; see the notes after them.", "structure": {"cell": {"a": 7.327, "b": 7.65, "c": 8.369}, "sites": [["K", "4a", 0.1163, 0.0366, 0.2399], ["V", "4a", 0.1165, 0.4452, 0.8842], ["P", "4a", 0.1226, 0.3122, 0.5956], ["O", "4a", 0.0305, 0.9119, 0.814], ["O", "4a", 0.0673, 0.1249, 0.5564], ["O", "4a", 0.0836, 0.3075, 0.0243], ["O", "4a", 0.1775, 0.402, 0.4388], ["O", "4a", 0.2233, 0.6773, 0.2226]], "relaxed_in": "r²SCAN+U (U = 1 eV on V)", "starting_structure": "a calculated one from the Materials Project"}, "values": {"electron_mass_mₑ": 31, "electron_masses_by_direction_mₑ": {"along a": 24, "along b": 32, "along c": 42}, "electron_density_of_states_mass_mₑ": 11, "effective_density_of_conduction_states_at_300_K_per_cm3": 9.5e+20, "conduction_bottom_at": "Γ", "distance_to_the_next_conduction_band_of_its_spin_eV": 0.0, "distance_to_the_conduction_bottom_of_the_other_spin_eV": 0.66, "hole_mass_mₑ": 31, "hole_masses_by_direction_mₑ": {"along b": 17, "along c": 44, "along a": "over 50"}, "hole_density_of_states_mass_mₑ": 13, "effective_density_of_valence_states_at_300_K_per_cm3": 1.1e+21, "valence_top_at": "Γ", "distance_to_the_next_valence_band_of_its_spin_eV": 0.0, "distance_to_the_valence_top_of_the_other_spin_eV": 1.86}, "ground_state": {"method": "r²SCAN+U", "program": "dft", "energy_above_hull_meV_per_atom": 26, "magnetic_order": "ferromagnetic", "kind_of_order_is_decided_in_this_method": false}, "notes_on_the_results": {"notes": ["Holes, whose edge lies at Γ: 17.3 mₑ along b, 43.9 along c and 60 along a, with a harmonic mean of 30.9. Their density-of-states mass, that of one band with both spins which would hold as many carriers as all their valleys do, is 12.5 mₑ. At the edge's own wavevector, the next band of its spin lies 0.08 eV lower. Among the states within 0.1 eV of the edge, that vertical distance falls to zero. The other spin's edge lies about 1.86 eV lower.", "The remaining notes are on the crystal's structure and ground state.", "The crystal lies 26 meV per atom above another structure of this formula, a measured one (COD 1001464) in space group Pna2_1.", "The magnetic order is undecided, since the lowest states are too close to rank with confidence.", "The gap depends on the order: in r²SCAN+U and on the same k-points, another state, with opposed spins and no net moment, has a gap that is 0.08 eV wider."], "on_the_method": {"known_error": "We have no test on magnets or on bands as narrow as its electrons' and holes', whose masses depend strongly on the functional and the U, and whose real carriers often hop as small polarons."}}, "run_times": {"this_property": ["r²SCAN+U single point with band energies, 5 runs (32 atoms, 96 k-points, spin-polarised): from 43 s (bands at 1 k-point) to 4.5 min (bands at 320 k-points) on 16 vCPUs, summing to 13 min.", "BoltzTraP2, band interpolation and Boltzmann transport (32 atoms, 12 bands, 83 irreducible k-points): 4 s on 4 vCPUs (Intel Xeon).", "Together these used 3.5 vCPU-hours."]}}